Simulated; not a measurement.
{"series": "Core levels after a step on β-Si₃N₄(0001) with 6.0 NH₂ and 6.0 NH per nm²: MMe₃ binds at N–H and loses Me as CH₄", "what_changes": "the central atom M", "about": "These values are gathered from the members' own records, and the series may have further members that aren't given here. A pair of members is compared in the methods that have both. The methods disagree on it if two put it in opposite orders, each by more than any stated margin, and it's otherwise too close to tell if one is within that margin. Signs are counted likewise. A percentage is null where the mean size is within the margin. Agreement between methods doesn't show that they're right.", "quantities": [{"quantity": "C 1s binding energy from the clean face's vacuum level, in eV", "methods_and_checks": ["Plane-wave PAW DFT in VASP 6.6.1, as the difference of total energies with and without a core hole, corrected on a surface for the hole's periodic images. Each functional takes the same structure, which r²SCAN+rVV10 in our DFT code relaxed, mostly from a learned potential's proposal. Each element's binding energies are tied to one measured line, so the functionals' agreement on their size shows little, and it's their changes between members that test them. The runs have a frozen core, and on our test molecules r²SCAN's 2p shifts of Al, Si, P and S were on average 6 to 7% larger than all-electron PySCF's, by up to 0.6 eV, and some metals' were off by as large a share or more. A small shift whose initial- and final-state parts nearly cancel can be off by a larger one. A member with unlike atoms of an element gives the sort that its note names. Unless the quantity names an element, that atom can be of another element from one member to the next, as the one that binds comes first. Outside metals each face has its own zero, its vacuum level, so a change of binding energy between faces includes that of their potentials, and spectra wouldn't show it as it stands. Members can differ in their site and coverage, and their own records have the known errors."], "members": [{"member": "Al (monomer)", "note": "1s of C in C2H6Al, bonded to 3 H and Al; its sort is unchecked against measurements", "r²SCAN": 286.84, "HSE06": 286.86, "PBEsol": 286.94}, {"member": "Ga", "note": "1s of C in C2H6Ga, bonded to 3 H and Ga; its sort is unchecked against measurements", "r²SCAN": 288.47, "HSE06": 288.51, "PBEsol": 288.52}, {"member": "In", "note": "1s of C in C2H6In, bonded to 3 H and In; its sort is unchecked against measurements", "r²SCAN": 287.32, "HSE06": 287.35, "PBEsol": 287.45}], "agreement": {"margin": 0.1, "all methods": {"on_each_member's_sign": {"agree": 3, "disagree": 0}, "on_each_pair's_order": {"agree": 3, "disagree": 0}}, "HSE06 against r²SCAN": {"on_each_member's_sign": {"agree": 3, "disagree": 0}, "on_each_pair's_order": {"agree": 3, "disagree": 0}, "mean_difference": 0.03, "mean_absolute_difference_as_percent_of_the_mean_size": 0.0, "mean_absolute_difference_in_changes_between_members_as_percent_of_their_mean_size": 1.2}, "PBEsol against r²SCAN": {"on_each_member's_sign": {"agree": 3, "disagree": 0}, "on_each_pair's_order": {"agree": 3, "disagree": 0}, "mean_difference": 0.0933, "mean_absolute_difference_as_percent_of_the_mean_size": 0.0, "mean_absolute_difference_in_changes_between_members_as_percent_of_their_mean_size": 4.9}}}, {"quantity": "shift from the substrate's own line, of a surface atom that the species has changed, in eV", "methods_and_checks": ["Plane-wave PAW DFT in VASP 6.6.1, as the difference of total energies with and without a core hole, corrected on a surface for the hole's periodic images. Each functional takes the same structure, which r²SCAN+rVV10 in our DFT code relaxed, mostly from a learned potential's proposal. Each element's binding energies are tied to one measured line, so the functionals' agreement on their size shows little, and it's their changes between members that test them. The runs have a frozen core, and on our test molecules r²SCAN's 2p shifts of Al, Si, P and S were on average 6 to 7% larger than all-electron PySCF's, by up to 0.6 eV, and some metals' were off by as large a share or more. A small shift whose initial- and final-state parts nearly cancel can be off by a larger one. A member with unlike atoms of an element gives the sort that its note names. Unless the quantity names an element, that atom can be of another element from one member to the next, as the one that binds comes first. Outside metals each face has its own zero, its vacuum level, so a change of binding energy between faces includes that of their potentials, and spectra wouldn't show it as it stands. Members can differ in their site and coverage, and their own records have the known errors."], "members": [{"member": "Al (monomer)", "note": "1s of surface N bonded to 2 Si, and to Al of the species; its sort is unchecked against measurements", "r²SCAN": -0.58, "HSE06": -0.56, "PBEsol": -0.54}, {"member": "Ga", "note": "1s of surface N bonded to H and Si, and to Ga of the species; its sort is unchecked against measurements", "r²SCAN": 0.54, "HSE06": 0.52, "PBEsol": 0.54}, {"member": "In", "note": "1s of surface N bonded to 2 Si, and to In of the species; its sort is unchecked against measurements", "r²SCAN": -0.76, "HSE06": -0.73, "PBEsol": -0.69}], "agreement": {"margin": 0.1, "all methods": {"on_each_member's_sign": {"agree": 3, "disagree": 0}, "on_each_pair's_order": {"agree": 3, "disagree": 0}}, "HSE06 against r²SCAN": {"on_each_member's_sign": {"agree": 3, "disagree": 0}, "on_each_pair's_order": {"agree": 3, "disagree": 0}, "mean_difference": 0.01, "mean_absolute_difference_as_percent_of_the_mean_size": 3.7, "mean_absolute_difference_in_changes_between_members_as_percent_of_their_mean_size": 3.8}, "PBEsol against r²SCAN": {"on_each_member's_sign": {"agree": 3, "disagree": 0}, "on_each_pair's_order": {"agree": 3, "disagree": 0}, "mean_difference": 0.0367, "mean_absolute_difference_as_percent_of_the_mean_size": 5.9, "mean_absolute_difference_in_changes_between_members_as_percent_of_their_mean_size": 5.4}}}]}